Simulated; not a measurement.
{"formula": "Ca2Pd3AuSi4", "space_group": "P-4m2", "property": "Mössbauer parameters", "of": {"nucleus": "197Au"}, "method": {"name": "r²SCAN", "program": "dft", "known_error": "Those of linear gold(I) were 11 to 38% too small, and those of square-planar gold(III) up to 1.9 mm/s off, most of all where the measured one is near zero."}, "notes": ["Spin–orbit coupling is left out, which can move the gradients at and beside Au. In our tests it moved some heavy elements' by next to nothing, and Bi's in Bi₂Se₃ by over half.", "The line was fitted to shifts from −1.47 to +2.45 mm/s, so one outside that range may be further off."], "values": {"sites": {"Au": {"isomer_shift_mm_per_s": null, "quadrupole_splitting_mm_per_s": 0.06, "Vzz_1e21_V_per_m2": 0.53, "asymmetry": 0, "Vzz_axis": "along c"}}}, "structure": {"cell": {"a": 4.238, "c": 9.869}, "sites": [["Ca", "2g", 0, 0.5, 0.2484], ["Pd", "1a", 0, 0, 0], ["Pd", "1b", 0.5, 0.5, 0], ["Pd", "1c", 0.5, 0.5, 0.5], ["Au", "1d", 0, 0, 0.5], ["Si", "2g", 0, 0.5, 0.6349], ["Si", "2g", 0, 0.5, 0.8745]], "relaxed_in": "r²SCAN", "starting_structure": "a calculated one, made by putting other elements into a structure from the Materials Project or the Crystallography Open Database and relaxing it with the learned potential PET-OMat"}, "ground_state": {"method": "r²SCAN", "program": "dft", "energy_above_hull_meV_per_atom": 1, "magnetic_order": "none"}, "notes_on_the_results": {"notes": ["The parameters are for atoms at rest. Velocities are for the γ ray of 77.3 keV. The splitting has the sign of eQVzz, for the ground level's tabulated quadrupole moment Q of +547 mb (Stone, IAEA, INDC(NDS)-0833, 2021).", "At Au the isomer shift comes out as +3.00 mm/s.", "At Au, a coarser mesh of k-points changes the quadrupole splitting by 0.01 mm/s.", "By Löwdin's projections in the DFT code, Au's d orbitals hold 9.55 electrons, and dxy + dx²−y² − (dxz + dyz)/2 − dz² is 0.00, with z along the axis of Vzz. These counts move charge from anions to cations, so they compare only between sites with like neighbours, and to about 0.03 electron. A positive imbalance makes Vzz more positive, but uneven p orbitals, which aren't counted, often outweigh it.", "The isomer shift is against a source in Pt, from the density at the nucleus by a straight line that is fitted to the measured shifts of 12 sites. It misses those by nearly a fifth of their range, so the shift isn't given as a value."]}, "run_times": {"this_property": ["r²SCAN single point with electric field gradients (10 atoms, 2,250 k-points): 2.7 min on 4 vCPUs (Intel Xeon).", "r²SCAN single point with electric field gradients on a coarser k-mesh as a check (10 atoms, 1,024 k-points): 85 s on 4 vCPUs (Intel Xeon).", "r²SCAN single point (10 atoms, 486 k-points): 30 s on 4 vCPUs (AMD EPYC).", "Together these used 19 vCPU-minutes."]}}